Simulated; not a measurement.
{"formula": "SrTiO3", "space_group": "P2_1/m", "property": "spin–orbit splittings at the band edges", "method": {"name": "r²SCAN with spin–orbit coupling", "program": "dft", "known_error": "In our tests on 11 semiconductors with no atom heavier than tellurium, r²SCAN's split-off energies were typically 5% under the measured ones (in Carrier and Wei, arXiv:cond-mat/0403409), while its gaps are usually too narrow, and its spin splittings have had only one test against measurement (Sakano et al., arXiv:1205.3005)."}, "notes": ["The bands, and so the gap, were made self-consistent with spin–orbit coupling, with no atom moved.", "The crystal has an inversion, which with time reversal keeps every level twofold, so no band's spins are split.", "Coordinates of k are in the reciprocal axes of the conventional cell.", "The remaining notes are on the crystal's structure and ground state.", "In a wide-gap oxide of Ti, V, Nb, Ta, Mo or W, the gap in r²SCAN is typically 0 to 15% below the measured edge of absorption, by our tests."], "caution": "The crystal's structure or ground state is in some doubt; see the notes after the results.", "values": {"r²SCAN_gap_without_the_coupling_eV": 4.49, "r²SCAN_gap_with_the_coupling_eV": 4.49, "valence_top_at": "near k = (0.5, 0.33, 0)", "conduction_bottom_at": "Γ", "valence_spin_splitting_meV": 0, "valence_spin_splitting_coefficient_α_eV_Å": 0, "conduction_spin_splitting_meV": 0, "conduction_spin_splitting_coefficient_α_eV_Å": 0}, "measured": ["Measured on SrTiO3 (cubic perovskite, Pm-3m): band gap 3.2 eV.", "Measured on SrTiO3 (Pm-3m): band gap 3.2 eV (bulk)."], "structure": {"cell": {"a": 5.807, "b": 3.863, "c": 7.85, "beta": 111.88}, "sites": [["Sr", "2e", 0.0531, 0.25, 0.3073], ["Ti", "2e", 0.4811, 0.25, 0.8385], ["O", "2e", 0.1928, 0.25, 0.6422], ["O", "2e", 0.5648, 0.25, 0.1097], ["O", "2e", 0.7456, 0.25, 0.7814]], "relaxed_in": "r²SCAN", "starting_structure": "a calculated one from the Open Quantum Materials Database"}, "ground_state": {"method": "r²SCAN", "program": "dft", "energy_above_hull_meV_per_atom": 82, "magnetic_order": "none"}, "notes_on_the_results": {"notes": ["Without the coupling, neither edge is a threefold level that lies clear of the other bands, so no split-off energy is given.", "The remaining notes are on the crystal's structure and ground state.", "The crystal lies 82 meV per atom above another structure of this formula, one from the Materials Project in space group I4/mcm."]}, "run_times": {"this_property": ["r²SCAN+SOC single point with band energies (10 atoms, 60 k-points, with a search for the band edges over many further k-points): 7 s on 16 vCPUs (AMD EPYC)."]}}